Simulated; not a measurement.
{"formula": "Be2SnAs3", "space_group": "Cc", "property": "band gap", "method": {"name": "HSE06, without phonons or spin–orbit coupling, but for the values that name the coupling", "program": "dft", "known_error": "In our tests HSE06 closed several narrow gaps, of up to 0.3 eV, and an optical one of 0.75 eV. A zero can also be false where the real crystal has a lower symmetry."}, "values": {"band_gap_eV": 0.0, "band_gap_with_spin_orbit_eV": 0.0}, "structure": {"cell": {"a": 6.701, "b": 11.53, "c": 6.698, "beta": 109.36}, "sites": [["Be", "4a", 0, 0.0821, 0], ["Be", "4a", 0.0108, 0.2438, 0.4987], ["Sn", "4a", 0.0103, 0.4099, 0.0095], ["As", "4a", 0.3543, 0.1036, 0.0982], ["As", "4a", 0.3641, 0.2711, 0.6431], ["As", "4a", 0.4205, 0.4185, 0.1442]], "relaxed_in": "r²SCAN", "starting_structure": "a calculated one from the Alexandria database"}, "ground_state": {"method": "r²SCAN", "program": "dft", "energy_above_hull_meV_per_atom": 87, "band_gap_eV": 0.0, "band_gap_with_spin_orbit_eV": 0.0, "magnetic_order": "none"}, "notes_on_the_results": {"notes": ["When HSE06 is made self-consistent with spin–orbit coupling, there is still no gap."]}, "run_times": {"this_property": ["HSE06 single point with band energies (12 atoms, 4×4×4 k-mesh, bands at 3 k-points): 45 s on 16 vCPUs (Intel Xeon).", "r²SCAN+SOC single point with band energies (12 atoms, 5×5×5 k-mesh, with a search for the band edges over many further k-points): 34 s on 16 vCPUs (Intel Xeon).", "HSE06+SOC single point with band energies (12 atoms, 4×4×4 k-mesh, bands at 2 k-points): 4.1 min on 32 vCPUs (Intel Xeon).", "Together these used 2.5 vCPU-hours."]}}